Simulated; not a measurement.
{"formula": "K2PuS3", "space_group": "C2/m", "property": "band gap", "method": {"name": "HSE06, without phonons or spin–orbit coupling", "program": "dft", "known_error": "We have no test on such magnets, and in our tests on four magnetic dioxides of actinides HSE06 missed the measured gap by 0.3 eV on average."}, "notes": ["The least direct gap is taken within one spin.", "Spin–orbit coupling, which is left out, splits a partly filled f shell, and may change this gap markedly.", "Coordinates of k are in the reciprocal axes of the conventional cell.", "The remaining notes are on the crystal's structure and ground state.", "A partly filled 5f shell has several states in r²SCAN, and a calculation can end in one that is up to 0.1 eV per atom above the lowest, with another gap and another ranking of the magnetic orders.", "r²SCAN puts the filled 5f levels of plutonium too high and the empty ones too low, so the real gap may be much wider than r²SCAN's.", "r²SCAN+rVV10 can choose the wrong magnetic order, or give one to a crystal that really has none."], "caution": "The crystal's structure or ground state is in some doubt; see the notes after the results.", "structure": {"cell": {"a": 7.192, "b": 12.566, "c": 7.614, "beta": 108.89}, "sites": [["K", "2a", 0, 0, 0], ["K", "2d", 0, 0.5, 0.5], ["K", "4g", 0, 0.3465, 0], ["Pu", "4h", 0, 0.1677, 0.5], ["S", "4i", 0.196, 0, 0.7036], ["S", "8j", 0.2429, 0.1876, 0.2917]], "relaxed_in": "r²SCAN+rVV10", "starting_structure": "a calculated one from the Alexandria database"}, "values": {"band_gap_eV": 1.62, "gap_type": "indirect", "valence_top_at": "zone-boundary point k = (0, 1, 0)", "conduction_bottom_at": "Γ", "least_direct_gap_eV": 1.78, "least_direct_gap_at": "zone-boundary point k = (0, 1, 0)", "band_gap_with_spin_orbit_eV": null}, "ground_state": {"method": "r²SCAN+rVV10", "program": "dft", "energy_above_hull_meV_per_atom": 0, "band_gap_eV": 0.63, "band_gap_with_spin_orbit_eV": 0.49, "magnetic_order": "ferromagnetic", "kind_of_order_is_decided_in_this_method": false}, "notes_on_the_results": {"notes": ["Both edges belong to the majority spin.", "HSE06 with spin–orbit coupling isn't set up here for magnets. The change that the coupling makes in r²SCAN+rVV10 would leave a gap of 1.48 eV, but what it does to this partly filled shell there needn't hold in HSE06.", "The remaining notes are on the crystal's structure and ground state.", "The ground state's moments on plutonium are the spins alone, without the orbital moments that spin–orbit coupling brings. The real moments on plutonium, and their order, may be quite different, or they may vanish.", "The magnetic order is undecided, since the lowest states are too close to rank with confidence."]}, "run_times": {"this_property": ["HSE06 single point with band energies, 2 runs (12 atoms, 3×3×3 k-mesh, bands at 6 k-points, spin-polarised): 7.9 to 12 min each on 16 vCPUs (Intel Xeon).", "PBEsol+U single point, 3 runs (12 atoms, 8 k-points, spin-polarised): 14 to 91 s each on 4 vCPUs (Intel Xeon), summing to 2.7 min.", "PBEsol+U search for the lowest filling of the orbitals (12 atoms, 8 k-points, spin-polarised, light settings): 2.5 min on 4 vCPUs (AMD EPYC).", "Together these used 5.6 vCPU-hours."]}}